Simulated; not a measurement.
{"formula": "Al2S3", "space_group": "P6_1", "property": "spin–orbit splittings at the band edges", "method": {"name": "r²SCAN with spin–orbit coupling", "program": "dft", "known_error": "In our tests on 11 semiconductors with no atom heavier than tellurium, r²SCAN's split-off energies were typically 5% under the measured ones (in Carrier and Wei, arXiv:cond-mat/0403409), while its gaps are usually too narrow, and its spin splittings have had only one test against measurement (Sakano et al., arXiv:1205.3005)."}, "notes": ["The bands, and so the gap, were made self-consistent with spin–orbit coupling, with no atom moved.", "The remaining notes are on the crystal's structure and ground state.", "The gap in r²SCAN is typically 20 to 30% too narrow, by our tests."], "structure": {"cell": {"a": 6.559, "c": 17.199}, "sites": [["Al", "6a", 0.0102, 0.3542, 0], ["Al", "6a", 0.008, 0.3058, 0.6342], ["S", "6a", 0.0055, 0.6596, 0.6318], ["S", "6a", 0.0418, 0.7095, 0.991], ["S", "6a", 0.0486, 0.3486, 0.7784]], "relaxed_in": "r²SCAN", "starting_structure": "a calculated one from the Alexandria database"}, "values": {"r²SCAN_gap_without_the_coupling_eV": 3.56, "r²SCAN_gap_with_the_coupling_eV": 3.55, "valence_top_at": "Γ", "conduction_bottom_at": "K", "valence_spin_splitting_meV": 0, "valence_spin_splitting_coefficient_α_eV_Å": "under 0.05", "conduction_spin_splitting_meV": 0}, "measured": ["Measured: band gap 4.1 eV."], "ground_state": {"method": "r²SCAN", "program": "dft", "energy_above_hull_meV_per_atom": 0, "magnetic_order": "none"}, "notes_on_the_results": {"notes": ["Without the coupling, neither edge is a threefold level that lies clear of the other bands, so no split-off energy is given.", "Spins at the valence edge: the band's two branches lie within 1 meV of each other. Near Γ they have no splitting that is linear in k, or one with a coefficient under 0.05 eV Å. The fit gives about 0.007, which is too small to be resolved here.", "Spins at the conduction edge: the band's two branches lie within 1 meV of each other. The edge is a valley away from the k-points at which time reversal makes them meet, so it has no linear coefficient."]}, "run_times": {"this_property": ["r²SCAN+SOC single point with band energies (30 atoms, 32 k-points, with a search for the band edges over many further k-points): 81 s on 16 vCPUs (AMD EPYC)."]}}